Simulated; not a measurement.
{"formula": "Sc5ZrIn4", "space_group": "P4/mmm", "property": "Bader charges", "method": {"name": "r²SCAN, with Bader's analysis of the density", "program": "our DFT code", "known_error": "In our tests on over 100 crystals, our DFT code's and VASP's mean charges of an element differed by 0.01 e in the median, and by about 0.3 e at most, in perchlorates, where our DFT code's match a calculation with all the electrons."}, "notes": ["Sites are numbered by element in the order of the structure's list, and are given only where an element's atoms differ by 0.05 e or more.", "A Bader charge is not an oxidation state: in a salt it's usually smaller, and in an alloy it also counts how the atoms share the space.", "Our own script averages the atoms' charges, and gives any maximum of the density on a bond between two like atoms of a non-metal or metalloid to those atoms.", "Electrons between the atoms, as in an electride, count as an atom's unless the density has a maximum there.", "The remaining notes are on the crystal's structure and ground state.", "r²SCAN can give a metal moments that are too large, or that the real one lacks, and can choose the wrong order."], "caution": "The crystal's structure or ground state is in some doubt; see the notes after the results.", "structure": {"cell": {"a": 3.195, "c": 22.164}, "sites": [["Sc", "1a", 0, 0, 0], ["Sc", "2g", 0, 0, 0.1986], ["Sc", "2g", 0, 0, 0.3965], ["Zr", "1d", 0.5, 0.5, 0.5], ["In", "2h", 0.5, 0.5, 0.0988], ["In", "2h", 0.5, 0.5, 0.2955]], "relaxed_in": "r²SCAN", "starting_structure": "a calculated one from the Alexandria database"}, "values": {"mean_charges_e": {"Sc": 1.22, "Zr": -1.06, "In": -1.26}, "charges_of_unlike_sites_e": {"Sc1": 1.27, "Sc2": 1.26, "Sc3": 1.15}, "mean_basin_volumes_Å3": {"Sc": 14.1, "Zr": 32.0, "In": 30.9}}, "ground_state": {"method": "r²SCAN", "program": "our DFT code", "energy_above_hull_meV_per_atom": 49, "magnetic_order": "ferrimagnetic", "kind_of_order_is_decided_in_this_method": false}, "notes_on_the_results": {"notes": ["The remaining notes are on the crystal's structure and ground state.", "The magnetic order is undecided, since the lowest states are too close to rank with confidence."]}, "run_times": {"this_property": ["Our DFT code, r²SCAN single point with Bader charges (10 atoms, 484 k-points, spin-polarised): 29 s on 16 vCPUs (AMD EPYC)."]}}